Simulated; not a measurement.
{"material": "amorphous Ge₅₀Si₁₁S₃₉", "nominal_atomic_percent": {"Ge": 50.0, "S": 39.0, "Si": 11.0}, "how_its_cells_were_made": "A learned potential (a NEP) cooled 6 melts of about 100 atoms (starting temperature 1200 K) at 0.7 K/ps, under 0.3 GPa, and another, PET-MAD, annealed them. VASP, in r²SCAN+rVV10 without spin, then relaxed each glass's atoms and volume at 0 K. The melts were cooled under a load, which was chosen to bring six trial glasses near their measured densities. So fast a quench leaves more disorder than a real glass has, and the composition may really crystallise or unmix.", "cell": "Number 1 of 6. One cell's values scatter about the glass's.", "atoms_in_the_cell": {"Ge": 50, "S": 39, "Si": 11}, "structure": {"method": "A learned potential's quench, last relaxed in r²SCAN+rVV10 by our DFT code.", "cubic_cell_side_angstrom": 13.355, "positions_angstrom": {"Ge": [[8.82, 4.27, 8.67], [3.22, 3.57, 0.36], [3.54, 4.77, 4.14], [5.36, 6.32, 9.59], [0.78, 6.85, 12.58], [12.37, 4.21, 10.36], [6.02, 0.92, 12.5], [11.84, 10.1, 12.27], [1.93, 12.98, 1.65], [9.73, 10.88, 11.24], [4.96, 6.63, 7.21], [7.11, 2.98, 4.43], [11.15, 11.77, 9.44], [4.87, 3.96, 10.31], [5.3, 3.24, 6.31], [8.72, 2.05, 9.66], [7.33, 4.61, 6.74], [5.31, 2.26, 8.58], [1.19, 5.17, 10.85], [5.85, 4.73, 3.16], [1.15, 13.11, 12.59], [12.87, 1.96, 9.51], [0.34, 8.04, 9.64], [3.17, 1.81, 2.07], [1.6, 1.22, 10.62], [12.57, 8.63, 7.63], [7.19, 7.08, 6.3], [0.62, 10.98, 11.49], [1.84, 8.81, 11.49], [4.13, 8.3, 10.6], [6.69, 6.95, 3.85], [11.11, 6.81, 7.01], [2.72, 3.33, 11.33], [5.4, 4.72, 0.65], [11.19, 4.76, 8.28], [5.44, 1.66, 3.1], [9.51, 7.19, 11.33], [3.36, 4.8, 6.63], [10.79, 0.76, 8.82], [10.77, 0.61, 6.23], [3.56, 0.57, 9.21], [11.6, 6.2, 4.54], [1.48, 5.23, 0.98], [12.03, 7.71, 11.57], [11.76, 11.69, 5.72], [7.78, 5.78, 10.33], [9.28, 8.32, 7.6], [10.83, 10.32, 7.51], [6.76, 4.17, 11.89], [3.24, 11.03, 2.67]], "S": [[0.61, 2.37, 7.56], [8.31, 7.7, 13.23], [5.67, 9.5, 11.7], [8.05, 2.27, 11.97], [2.29, 6.37, 2.84], [12.13, 10.58, 1.12], [7.08, 0.88, 8.75], [11.43, 6.99, 1.08], [4.59, 6.82, 0.06], [6.51, 11.08, 8.72], [2.25, 2.93, 3.81], [13.33, 0.16, 2.68], [4.84, 11.59, 0.98], [11.34, 2.48, 5.13], [6.95, 0.94, 1.44], [0.11, 11.69, 9.38], [2.24, 8.05, 5.55], [5.42, 12.99, 4.13], [0.12, 5.11, 5.57], [3.3, 9.68, 8.66], [12.27, 0.3, 12.72], [10.84, 4.2, 12.05], [7.28, 12.39, 11.98], [3.98, 12.35, 10.81], [2.45, 9.27, 1.19], [8.92, 8.95, 9.94], [12.71, 8.22, 4.01], [7.87, 11.07, 2.65], [8.78, 7.64, 3.24], [5.0, 10.2, 5.86], [13.04, 3.93, 1.55], [9.38, 4.55, 1.53], [1.48, 6.21, 8.89], [0.61, 11.22, 5.45], [10.78, 10.84, 3.92], [3.48, 12.82, 7.24], [5.17, 8.52, 3.14], [8.76, 0.04, 5.26], [10.11, 0.27, 1.9]], "Si": [[9.4, 12.35, 3.48], [6.26, 12.38, 2.28], [3.73, 7.73, 1.8], [3.83, 8.65, 6.78], [11.96, 12.73, 1.27], [11.35, 4.87, 0.67], [9.35, 6.71, 1.43], [5.88, 11.38, 10.76], [4.66, 11.15, 7.71], [12.48, 3.57, 6.59], [0.37, 9.1, 5.63]]}}, "density": {"method": "The volume that VASP's r²SCAN+rVV10 gave after the learned potential's quench.", "known_error": "It was about 4% under the measured density in 32 chalcogenide glasses and films.", "g_per_cm3": 3.62}, "thermal_conductivity": {"method": "Calculated by the harmonic theory of Allen and Feldman, in r²SCAN+rVV10 without spin, by our plane-wave PAW DFT code. That relaxed the cell's atoms again at its volume, to 0.003 eV/Å, and found its force constants by perturbation theory, at 300 eV and Γ. They were interpolated to 4×4×4 wavevectors, with the long-ranged forces of the Born charges. A mode's diffusivity sums its couplings to the others by the heat flux, and we gave that sum's delta function a Gaussian's standard deviation of 0.65 meV, which is four spacings of the lower half of the modes. The modes have Bose–Einstein statistics, and the structure is frozen at every temperature. Anharmonicity, the long free paths of sound waves, any electrons' heat and a film's interfaces are left out.", "known_error": "It usually reads low, and it failed its check on changes. For about 35 chalcogenide glasses and films at room temperature, it gave a median of about 0.75 of the measured value, and 0.6 to 1.15 for eight in ten. Most bulk selenides read about 0.7, as did Ge₂Sb₂Te₅, the best-measured film, while one laboratory's films and two Te-rich glasses mostly read high. It followed the changes among bulk Ge–Ga–Se glasses, but among like tellurides it did worse than assuming none. Other temperatures are unchecked, and many such glasses soften or crystallise below 600 K.", "at_300_k_w_per_m_k": 0.263, "along_x_y_and_z_at_300_k_w_per_m_k": [0.261, 0.295, 0.233], "by_temperature_w_per_m_k": {"100 K": 0.215, "150 K": 0.241, "200 K": 0.253, "250 K": 0.259, "300 K": 0.263, "400 K": 0.267, "500 K": 0.268, "600 K": 0.27}}, "dielectric_response": {"method": "Perturbation theory in r²SCAN+rVV10 by our DFT code, on one shifted k-point, with the ions' part from the harmonic modes at Γ. One soft mode can dominate that part in a cell.", "known_error": "These weren't checked against measurements, and defect levels in a quenched cell's gap can inflate them. In 99 chalcogenide cells the electronic constant was a median 6% above that of a method in VASP, and the static one 9%. In this cell, the program warned that the k-points may be too few for this response.", "electronic_dielectric_constant": 11.6, "static_dielectric_constant": 15.4, "mean_born_charges_e": {"Ge": 0.8, "S": -1.82, "Si": 2.82}}, "run_times": ["r²SCAN+rVV10 relaxation, perturbation theory with a field and Allen–Feldman sums in our DFT code (100 atoms): 506 s on 16 vCPUs (AMD EPYC)."]}